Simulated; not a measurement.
{"formula": "Ni0.75Mn0.25O", "space_group": "Fm-3m", "property": "random alloy", "of": {"alloy": "Ni1-xMnxO", "x": 0.25}, "method": {"name": "r²SCAN+U (U = 1.7 eV on Mn and 2.4 eV on Ni) on a special quasirandom cell of 64 atoms, at 0 K and without the entropy of mixing; the gap is HSE06's without spin–orbit coupling, from that cell's highest filled level to its lowest empty one", "program": "The DFT code, and icet 4.0 for the arrangement", "known_error": "In our tests on 44 magnetic insulators of 3d metals, HSE06 missed the measured gap, mostly an edge of absorption, by 0.7 eV on average, and was usually too wide."}, "notes": ["The gap is that of one small arrangement, whose outermost levels may lie on a few atoms, so it can differ in a larger cell.", "The cell's spins were started in the antiferromagnetic order that was found for NiO. No other start was tried, so a lower state may exist, and a real alloy's spins may be disordered. The mixing energy is taken from each end member's own lowest state, which for MnO is antiferromagnetic.", "r²SCAN+U can choose the wrong magnetic order for an end member, or give one to a crystal that really has none.", "The distances are means over each shared site's 6 nearest atoms.", "The formation energy is relative to Mn's fitted energy, Ni's fitted energy and O₂'s fitted energy."], "caution": "Some of these results are doubtful; see the notes after them.", "structure": {"cell": {"a": 4.247}, "sites": [[{"Ni": 0.75, "Mn": 0.25}, "4a", 0, 0, 0], ["O", "4b", 0.5, 0.5, 0.5]], "relaxed_in": "r²SCAN+U", "starting_structure": "one between the relaxed NiO and MnO, both begun in the structure of NiO, which is a measured one from the Crystallography Open Database"}, "values": {"band_gap_eV": 3.01, "mixing_energy_meV_per_atom": 10.4, "interaction_parameter_eV_per_shared_site": 0.111, "formation_energy_eV_per_atom": -1.407, "net_spin_moment_μB_per_atom": 0.0, "mean_sizes_of_spin_moments_in_atomic_spheres_μB": {"Mn": 4.16, "Ni": 1.65}, "density_g_per_cm3": 6.39, "volume_Å3_per_atom": 9.58, "volume_above_vegards_law_percent": 0.0, "mean_nearest_neighbour_distances_Å": {"Ni–O": 2.11, "Mn–O": 2.16}}, "ground_state": {"method": "r²SCAN+U", "program": "dft", "energy_above_hull_meV_per_atom": 16}, "notes_on_the_results": {"notes": ["Among measured and predicted phases the hull is of NiO (Fm-3m), Mn3O4 (I4_1/amd) and Ni, and lies 6 meV per atom below the end members in this structure, from which the mixing energy is taken.", "The search for the arrangement kept half of the Mn atoms on the sites of each direction of spin, as a random alloy has them on average.", "The structure is the supercell's average, in NiO's symmetry, and the atoms lie up to 0.10 Å from its sites. A learned potential took the relaxation's first steps, and DFT finished it.", "Another structure of this formula, one from the Materials Project in space group Cmmm, lies 1 meV per atom below the crystal, which counts as a tie, and has nearly the same volume.", "The lowest calculated mixture of competing phases rests on the fitted energy of Ni, with which that metal's compounds are usually off by 0.1 eV for each of its atoms, and seldom by over 0.3. Alloys and other metal-rich compounds of Ni are left out in r²SCAN+U, and one of them might lower the mixture."]}, "run_times": {"this_property": ["r²SCAN+U single point, 10 runs: from 2 s (2 atoms, 8×8×8 k-mesh, light settings) to 7 s (4 atoms, 1,323 k-points, spin-polarised) on 4 vCPUs (Intel Xeon), summing to 35 s.", "r²SCAN+U single point (64 atoms, 72 k-points, spin-polarised): 5.0 min on 16 vCPUs (Intel Xeon).", "r²SCAN+U relaxation, 2 runs (spin-polarised, 5 steps): 7 s (4 atoms, 256 k-points) and 10 s (2 atoms, 8×8×8 k-mesh) on 4 vCPUs (Intel Xeon).", "r²SCAN+U relaxation (64 atoms, 3×3×3 k-mesh, spin-polarised, 4 steps): 8.7 min on 16 vCPUs (Intel Xeon).", "r²SCAN+U single point with band energies, 2 runs (4 atoms, 1,323 k-points, spin-polarised): 10 s (bands at 35 k-points) and 11 s (bands at 156 k-points) on 4 vCPUs (Intel Xeon).", "r²SCAN+U single point with band energies, 3 runs (64 atoms, 72 k-points, spin-polarised): from 5.1 min (bands at 30 k-points) to 17 min (bands at 51 k-points) on 16 vCPUs (Intel Xeon), summing to 33 min.", "The learned potential PET-OMat, first guess at the structure, which DFT may not use (2 atoms): 5 s on 4 vCPUs (AMD EPYC).", "r²SCAN+U single point, 13 runs (spin-polarised): from 4 s (2 atoms, 9×9×9 k-mesh, light settings) to 12 s (8 atoms, 256 k-points, light settings) on 4 vCPUs (Intel Xeon), summing to 1.7 min.", "r²SCAN+U search for the lowest filling of the orbitals (2 atoms, 5×5×5 k-mesh, spin-polarised, light settings): 3 s on 4 vCPUs (Intel Xeon).", "r²SCAN+U relaxation, 2 runs (spin-polarised): 6 s (2 atoms, 9×9×9 k-mesh, 4 steps) and 8 s (4 atoms, 196 k-points, 6 steps) on 4 vCPUs (Intel Xeon).", "r²SCAN+U single point with band energies, 2 runs (4 atoms, 864 k-points, spin-polarised): 8 s (bands at 18 k-points) and 11 s (bands at 150 k-points) on 4 vCPUs (Intel Xeon).", "The learned potential PET-OMat, relaxations of the shaken end members, with the choice of their supercell (64 atoms): 16 s on 4 vCPUs (AMD EPYC).", "icet and the learned potential PET-OMat, search for a special quasirandom structure, and its relaxation to start DFT from, 2 runs (64 atoms): 15 to 18 s each on 4 vCPUs (AMD EPYC).", "HSE06 single point with band energies (64 atoms, 8 k-points, bands at 2 k-points, spin-polarised): 9.0 min on 32 vCPUs (Intel Xeon).", "Together these used 18 vCPU-hours.", "Its runs, timed or not, include those on its pure end members."]}}